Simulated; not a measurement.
{"material": "amorphous B₇₈H₁₂Si₁₀ at 1.685 g/cm³", "family": "covalent amorphous films", "design": {"base": "B", "second": "Si", "second_percent": 10, "third": "H", "third_percent": 12, "fourth": null, "fourth_percent": 0, "packing": 73}, "nominal_atomic_percent": {"B": 78.0, "H": 12.0, "Si": 10.0}, "method": "One cell of this glass, which learned potentials quenched from the melt and DFT then relaxed. One cell's values scatter about the glass's. Springs hindered gas molecules from forming while it was hot, and where there is Si they also hinder any O from bonding to C or H. The density is an input. So fast a quench leaves far more dangling bonds than a real film has, and the composition may really crystallise or unmix. VASP then calculated the cells in r²SCAN+rVV10 at one k-point, without spin. A cell counts as relaxed if no force is over 0.15 eV/Å. A learned potential proposes how the ions follow a strain or a field, and directions in which it slides are pinned. That can leave one cell's modulus a fifth too high. The moduli are Voigt's averages, an upper bound. Neighbours are counted within 0.4 Å of the sum of their covalent radii but not across four-membered rings, and their means are over the atoms other than hydrogen. The mean bond length averages each kind of bond's median, and leaves out bonds to hydrogen. The formation energy is from the elements' crystals and molecules, whose runs had their own cutoff and k-meshes, with no correction. The electrons' responses are plain r²SCAN's. The spectrum is of independent electrons on a finer mesh, with the empty bands raised by HSE06's shift. The index is at 633 nm, from ε∞ in a finite field, with that spectrum's dispersion. A defect's absorption can pull a cell's index below √ε∞.", "check_against_measurements": {"summary": "Against measurements on deposited films, at their measured densities, this method's mean error, and its root-mean-square error in a change, were: Young's modulus 15% high and 31% (9 cases, and 4 with no value); index 31% high and 76% (10 cases, and 7 with no value); dielectric constant κ 4% low and 23% (13 cases, and 1 with no value). Over amorphous materials of all sorts, they were 1% high and 2% for 50 bond lengths, and 1% high and 13% for 53 coordination numbers. The index did no better than predicting no change. No formation energy or thermal conductivity was compared.", "properties": {"Young's modulus": {"bar": "missed, with an error in a change of 31%, against a bar of 22% and 143% for predicting no change", "least_change_taken_as_resolved": "37%"}, "dielectric constant κ": {"bar": "missed, with an error in a change of 23%, against a bar of 15% and 40% for predicting no change", "least_change_taken_as_resolved": "27%"}, "mean bond length": {"bar": "missed, with an error in a change of 2.7% among films, against a bar of 2% and 22% for predicting no change", "least_change_taken_as_resolved": "4%"}, "mean coordination number": {"bar": "missed, with an error in a change of 13% (15% among films), against a bar of 10% and 69% for predicting no change", "least_change_taken_as_resolved": "17%"}}, "failed": {"refractive index": "an error in a change of 76%, against a bar of 3.5% and 18% for predicting no change"}}, "atoms_in_the_cell": {"B": 85, "H": 13, "Si": 11}, "density_g_per_cm3": 1.685, "youngs_modulus_gpa": 89.117, "mean_coordination": 5.521, "mean_bond_length_angstrom": 1.847, "formation_energy_ev_per_atom": 0.267, "pressure_gpa": -4.343, "bulk_modulus_gpa": 43.693, "shear_modulus_gpa": 38.411, "hse06_gap_between_levels_at_gamma_ev": 0.532, "failures": ["It gave no response to a field. Its ε∞ was very uneven or far too large, as a level in the gap can make it, and is left out."], "structure_from_the_learned_potential": {"cubic_cell_side_angstrom": 10.694, "positions_angstrom": {"B": [[0.31, 8.106, 7.035], [7.679, 0.761, 6.034], [3.478, 1.641, 5.034], [3.014, 8.159, 2.507], [8.187, 0.032, 4.518], [10.521, 4.058, 4.758], [8.154, 8.074, 5.682], [8.698, 2.063, 9.155], [0.324, 0.342, 7.108], [7.158, 10.461, 7.408], [2.166, 2.562, 4.781], [8.525, 1.367, 1.793], [2.014, 1.653, 1.741], [6.075, 7.146, 3.266], [6.936, 2.367, 9.097], [8.756, 2.287, 6.236], [1.497, 10.689, 1.763], [6.457, 1.416, 1.084], [10.444, 8.701, 8.58], [7.426, 10.639, 1.575], [1.333, 7.951, 8.542], [7.403, 0.569, 9.029], [7.559, 8.735, 7.274], [1.55, 7.971, 1.505], [6.998, 10.154, 3.274], [10.507, 10.061, 1.54], [5.7, 10.677, 6.064], [0.97, 9.374, 4.413], [6.844, 7.846, 4.594], [3.676, 0.264, 3.942], [4.597, 7.858, 2.918], [5.281, 10.337, 4.213], [2.682, 9.436, 1.39], [2.875, 1.829, 3.365], [1.992, 8.347, 6.997], [2.251, 8.201, 4.047], [4.127, 0.734, 6.285], [1.097, 9.52, 9.456], [6.346, 10.59, 0.207], [5.882, 9.251, 7.152], [1.677, 3.825, 10.154], [10.441, 1.797, 6.595], [3.352, 0.347, 7.828], [1.851, 4.146, 5.226], [0.533, 7.648, 4.08], [10.446, 10.448, 8.689], [10.09, 4.515, 7.6], [4.162, 0.87, 9.44], [0.643, 4.486, 6.285], [2.63, 1.52, 8.742], [1.155, 9.416, 0.497], [0.427, 10.398, 3.137], [10.586, 8.365, 1.163], [6.496, 7.722, 6.346], [9.161, 0.461, 9.715], [8.019, 3.28, 10.224], [8.496, 9.04, 4.191], [2.453, 9.365, 8.289], [8.581, 3.993, 6.801], [2.386, 9.92, 3.259], [0.14, 7.247, 2.448], [1.781, 6.937, 2.948], [5.811, 1.324, 9.937], [5.289, 8.824, 5.454], [5.08, 2.561, 1.056], [3.739, 2.309, 1.992], [7.943, 10.042, 10.447], [7.742, 2.772, 1.187], [0.755, 2.821, 5.659], [6.585, 0.707, 4.617], [10.1, 9.653, 7.061], [5.795, 8.834, 3.656], [9.945, 2.402, 4.926], [1.714, 2.924, 8.756], [0.955, 9.597, 6.185], [1.543, 0.188, 8.315], [8.59, 9.804, 6.192], [9.305, 1.995, 0.269], [8.81, 3.751, 5.072], [9.683, 5.066, 5.931], [9.544, 2.776, 7.801], [10.116, 8.83, 3.206], [9.161, 0.141, 0.804], [0.558, 3.163, 7.465], [6.368, 2.83, 0.046]], "H": [[2.192, 5.824, 2.994], [8.36, 4.402, 10.016], [9.821, 7.868, 0.406], [1.629, 6.975, 9.156], [10.123, 5.267, 8.525], [4.916, 6.599, 3.5], [6.474, 6.79, 2.199], [6.081, 6.675, 6.746], [7.723, 3.642, 2.003], [7.922, 3.915, 4.292], [1.804, 4.999, 10.322], [0.333, 4.464, 3.741], [10.194, 6.275, 2.205]], "Si": [[4.373, 9.977, 0.184], [6.858, 3.117, 7.209], [9.623, 1.089, 3.531], [3.727, 3.673, 4.084], [4.433, 9.473, 8.631], [5.495, 2.266, 5.392], [8.562, 8.72, 9.053], [0.596, 2.692, 0.681], [2.999, 2.299, 10.66], [3.333, 8.156, 5.659], [9.981, 7.036, 5.655]]}}, "structure_relaxed_by_dft": {"cubic_cell_side_angstrom": 10.694, "positions_angstrom": {"B": [[0.345, 8.129, 6.998], [7.741, 0.815, 6.035], [3.5, 1.645, 4.936], [3.046, 8.136, 2.489], [8.242, 0.147, 4.453], [10.498, 4.11, 4.798], [8.183, 8.122, 5.61], [8.749, 2.108, 9.27], [0.322, 0.341, 7.114], [7.195, 10.511, 7.382], [2.192, 2.596, 4.715], [8.691, 1.551, 1.706], [2.102, 1.537, 1.503], [6.206, 7.276, 3.162], [7.018, 2.342, 9.191], [8.779, 2.343, 6.299], [1.488, 10.664, 1.693], [5.798, 1.181, 0.894], [10.433, 8.624, 8.558], [7.349, 0.332, 1.655], [1.27, 7.824, 8.505], [7.446, 0.607, 8.974], [7.586, 8.775, 7.252], [1.557, 7.927, 1.515], [7.002, 10.359, 3.268], [10.507, 10.041, 1.558], [5.833, 0.079, 6.051], [1.056, 9.462, 4.426], [6.81, 7.916, 4.605], [3.702, 0.283, 3.841], [4.676, 7.879, 2.792], [5.322, 10.39, 4.168], [2.703, 9.436, 1.428], [3.018, 2.024, 3.233], [2.031, 8.391, 7.039], [2.23, 8.213, 4.06], [4.219, 0.822, 6.256], [1.103, 9.389, 9.467], [6.311, 10.437, 0.148], [5.913, 9.325, 7.14], [1.533, 3.903, 10.049], [10.47, 1.831, 6.67], [3.496, 0.457, 7.723], [1.988, 4.129, 5.413], [0.536, 7.667, 4.095], [10.44, 10.371, 8.674], [10.151, 4.543, 7.67], [4.182, 0.857, 9.298], [0.68, 4.516, 6.324], [2.575, 1.414, 8.634], [1.113, 9.388, 0.499], [0.405, 10.464, 3.168], [10.571, 8.327, 1.182], [6.49, 7.804, 6.351], [9.218, 0.388, 9.712], [8.078, 2.918, 0.127], [8.489, 9.149, 4.111], [2.483, 9.1, 8.507], [8.616, 4.07, 6.894], [2.384, 9.967, 3.203], [0.099, 7.256, 2.478], [1.785, 6.937, 2.998], [5.793, 1.293, 9.765], [5.338, 8.913, 5.451], [4.818, 2.822, 0.75], [3.825, 1.94, 1.694], [7.898, 10.068, 10.377], [7.124, 2.225, 1.595], [0.777, 2.865, 5.648], [6.637, 0.809, 4.612], [10.079, 9.639, 7.049], [5.855, 8.919, 3.591], [9.937, 2.46, 4.956], [1.732, 2.815, 8.798], [0.959, 9.671, 6.212], [1.649, 10.621, 8.103], [8.589, 9.863, 6.219], [9.528, 1.762, 0.115], [8.824, 3.818, 5.168], [9.731, 5.131, 6.003], [9.557, 2.84, 7.886], [10.107, 8.87, 3.159], [9.198, 0.176, 0.807], [0.589, 3.178, 7.509], [6.274, 2.681, 0.092]], "H": [[2.185, 5.813, 3.071], [8.358, 4.074, 0.251], [9.813, 7.833, 0.412], [1.5, 6.762, 8.986], [10.226, 5.304, 8.581], [5.039, 6.637, 3.168], [6.862, 6.897, 2.237], [6.067, 6.755, 6.743], [6.753, 2.868, 2.529], [7.945, 4.023, 4.384], [1.574, 5.082, 9.937], [0.226, 4.524, 3.759], [10.137, 6.27, 2.331]], "Si": [[4.294, 10.128, 0.243], [6.93, 3.182, 7.337], [9.702, 1.2, 3.485], [3.808, 3.753, 4.313], [4.416, 9.544, 8.569], [5.575, 2.318, 5.438], [8.551, 8.665, 9.038], [0.646, 2.611, 0.519], [2.988, 2.31, 10.423], [3.358, 8.285, 5.618], [9.978, 7.086, 5.649]]}}, "run_times": ["melt and quenches on learned NEPs in LAMMPS, and an anneal on PET-MAD-S 1.6, 6 runs (109 atoms): 3,513 to 7,608 s each on 4 vCPUs (AMD EPYC, Intel Xeon).", "r²SCAN+rVV10 relaxation in VASP, 6 runs (109 atoms): 470 to 1,469 s each on 16 vCPUs (AMD EPYC, Intel Xeon).", "r²SCAN response to a field in VASP, 3 runs (109 atoms): 442 to 1,931 s each on 16 vCPUs (AMD EPYC, Intel Xeon).", "a step, with no result, 3 runs: 5,038 to 6,775 s each on 16 vCPUs (AMD EPYC).", "r²SCAN+rVV10 force constants in VASP, with no result, 2 runs: 291 to 373 s each on 16 vCPUs (AMD EPYC, Intel Xeon).", "r²SCAN+rVV10 elastic constants in VASP, 5 runs (109 atoms): 571 to 3,328 s each on 16 vCPUs (AMD EPYC, Intel Xeon).", "HSE06 levels in VASP, 4 runs (109 atoms): 58 to 74 s each on 16 vCPUs (AMD EPYC, Intel Xeon).", "r²SCAN optical spectrum in VASP, 4 runs (109 atoms): 151 to 259 s each on 16 vCPUs (AMD EPYC, Intel Xeon).", "r²SCAN+rVV10 force constants in VASP (109 atoms): 654 s on 16 vCPUs (AMD EPYC).", "r²SCAN response to a field in VASP, with no result: 130 s on 16 vCPUs (AMD EPYC).", "r²SCAN+rVV10 elastic constants in VASP, with no result: 446 s on 16 vCPUs (AMD EPYC)."]}